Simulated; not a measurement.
{"material": "amorphous Zr₀.₉Sc₀.₁O₁.₉₅ on InAs", "family": "amorphous insulators on silicon, germanium and other cubic channels", "design": {"channel": "InAs", "host": "Zr", "guest": "Sc", "share": 0.1, "nitrogen": 0}, "what": "one periodic stack of amorphous Zr₀.₉Sc₀.₁O₁.₉₅ and InAs(001), with two interfaces", "formula": "In48Sc6Zr49As40O119", "method": "A stack is periodic, with two abrupt interfaces on InAs(001), and has no native oxide, interlayer, hydrogen or fixed charge. Both of the channel's faces end in In. The insulator has just enough extra anions to take the electrons of the faces' cut bonds. The insulator was melted and quenched between the faces by the learned potential PET-MAD, with every mass set to 25 u, under restraints that keep the channel whole, its back bonds free of anions, the anions apart and the film unpolarised. Then r²SCAN relaxed it for up to about eight steps at one k-point, with the channel's inner planes held, and lined up the two sides by the potentials at their atoms. The insulator's edges are medians over 6 cells of the glass alone, which PET-MAD quenched and r²SCAN relaxed. They are from PBE0 with 1/ε∞ of exact exchange, in one snapshot of PET-MAD's zero-point and 300 K vibrations. The channel's edges are HSE06's at r²SCAN's lattice, with the valence edge raised as spin–orbit coupling raises r²SCAN's. The code is our DFT code, but for the channel's lattice and spin–orbit shift and the glass's ε∞, which are VASP's.", "check_against_measurements": {"summary": "This method failed its check, against internal photoemission from one group on 12 channels and photoemission from seven groups on silicon. Between channels, a change in the insulator's conduction edge over the channel's valence edge was 0.68 eV off (root mean square), where 0.5 was allowed and predicting no change gives 0.70. A change of insulator was 0.69 eV off for electrons, against 0.64, and 0.87 for holes, against 0.92. Without silica, both were about twice as far off as predicting no change. Against internal photoemission, the conduction edges of insulators other than silica lay 0.5 eV too low on silicon, on average, and 0.5 eV too high on germanium. Barriers for holes were 0.7 eV too high on average, and Al₂O₃'s and HfO₂'s on silicon 0.9 to 2.3 eV too high. Nine of the alloy channels weren't compared, SiGe among them. The channel's gap, which the barrier for electrons subtracts, is unchecked, as are the density, the permittivity and the bonds.", "properties": {}}, "caveats": ["The potential feels no long-range field, and it sets where the ions near the interface end up, and so the interface's dipole. Melting eight pairs again in r²SCAN moved their mean barriers by up to 0.7 eV, and the standard errors leave that out.", "A stack has a gap if r²SCAN gives it over 0.3 eV at its one k-point. The others are averaged in, and the mean is unsound if they are the majority.", "By our own rule, a cell is partly crystallised if its cations' strongest Bragg peak is over half a perfect crystal's. Glassy ones have 0.15 to 0.4 of it, and some lie between.", "The hybrid's gaps of these glasses can miss those of real films by about 2 eV either way. Silica's is 9.9 eV against a measured 8.9 (Afanas'ev and Stesmans, 2000)."], "this_stack": {"electron_barrier_ev": 2.79, "hole_barrier_ev": 2.595, "r2scan_gap_at_one_k_point_ev": 1.291}, "mean_of_all_stacks": {"electron_barrier_ev": 2.881, "hole_barrier_ev": 2.504, "percent_with_a_gap": 100.0}, "partly_crystallised": false, "strongest_bragg_peak_of_the_cations": 0.237, "mean_atom_of_the_channel_faces": {"bonds_to_insulator_anions": 2.188, "bonds_to_insulator_cations": 0.125, "bonds_along_the_face": 0.0, "share_with_under_four_bonds": 0.0}, "largest_force_left_ev_angstrom": 0.227, "quench_ps": 13.8, "structure_from_learned_potential": {"lattice_angstrom": [[12.219, 0.0, 0.0], [0.0, 12.219, 0.0], [0.0, 0.0, 33.401]], "sites_fractional": [["In", 0.008, 0.0169, 0.4559], ["In", 0.2441, 0.2274, 0.4459], ["In", 0.9842, 0.496, 0.4586], ["In", 0.3053, 0.8053, 0.4621], ["In", 0.5451, 0.0158, 0.4495], ["In", 0.7623, 0.2433, 0.4661], ["In", 0.5119, 0.5284, 0.4595], ["In", 0.7275, 0.7483, 0.4604], ["As", 0.1284, 0.3848, 0.4138], ["As", 0.3932, 0.1231, 0.4071], ["As", 0.1353, 0.8772, 0.4171], ["As", 0.3775, 0.6403, 0.4137], ["As", 0.6269, 0.3748, 0.4187], ["As", 0.8821, 0.1391, 0.4111], ["As", 0.6419, 0.8737, 0.404], ["As", 0.877, 0.6386, 0.4148], ["In", 0.0058, 0.2592, 0.365], ["In", 0.2525, 0.9999, 0.366], ["In", 0.0069, 0.7535, 0.3677], ["In", 0.2564, 0.5089, 0.3669], ["In", 0.5108, 0.2623, 0.3658], ["In", 0.7637, 0.0109, 0.3642], ["In", 0.5027, 0.7527, 0.364], ["In", 0.7508, 0.5016, 0.3698], ["As", 0.125, 0.125, 0.3201], ["As", 0.375, 0.375, 0.3201], ["As", 0.125, 0.625, 0.3201], ["As", 0.375, 0.875, 0.3201], ["As", 0.625, 0.125, 0.3201], ["As", 0.875, 0.375, 0.3201], ["As", 0.625, 0.625, 0.3201], ["As", 0.875, 0.875, 0.3201], ["In", 0.0, 0.0, 0.2744], ["In", 0.25, 0.25, 0.2744], ["In", 0.0, 0.5, 0.2744], ["In", 0.25, 0.75, 0.2744], ["In", 0.5, 0.0, 0.2744], ["In", 0.75, 0.25, 0.2744], ["In", 0.5, 0.5, 0.2744], ["In", 0.75, 0.75, 0.2744], ["As", 0.125, 0.375, 0.2286], ["As", 0.375, 0.125, 0.2286], ["As", 0.125, 0.875, 0.2286], ["As", 0.375, 0.625, 0.2286], ["As", 0.625, 0.375, 0.2286], ["As", 0.875, 0.125, 0.2286], ["As", 0.625, 0.875, 0.2286], ["As", 0.875, 0.625, 0.2286], ["In", 0.0, 0.25, 0.1829], ["In", 0.25, 0.0, 0.1829], ["In", 0.0, 0.75, 0.1829], ["In", 0.25, 0.5, 0.1829], ["In", 0.5, 0.25, 0.1829], ["In", 0.75, 0.0, 0.1829], ["In", 0.5, 0.75, 0.1829], ["In", 0.75, 0.5, 0.1829], ["As", 0.125, 0.125, 0.1372], ["As", 0.375, 0.375, 0.1372], ["As", 0.125, 0.625, 0.1372], ["As", 0.375, 0.875, 0.1372], ["As", 0.625, 0.125, 0.1372], ["As", 0.875, 0.375, 0.1372], ["As", 0.625, 0.625, 0.1372], ["As", 0.875, 0.875, 0.1372], ["In", 0.0073, 0.9986, 0.0901], ["In", 0.245, 0.2529, 0.0894], ["In", 0.9978, 0.5015, 0.0909], ["In", 0.2474, 0.7545, 0.091], ["In", 0.49, 0.0086, 0.091], ["In", 0.7466, 0.2548, 0.0916], ["In", 0.4998, 0.499, 0.0901], ["In", 0.7557, 0.7429, 0.093], ["As", 0.1198, 0.3816, 0.0414], ["As", 0.3614, 0.1263, 0.0417], ["As", 0.1352, 0.8819, 0.0402], ["As", 0.3709, 0.6283, 0.0453], ["As", 0.6141, 0.3651, 0.0436], ["As", 0.8897, 0.1401, 0.047], ["As", 0.6257, 0.8732, 0.0548], ["As", 0.8733, 0.6223, 0.0426], ["In", 0.9858, 0.2722, 0.9933], ["In", 0.2791, 0.9822, 0.9879], ["In", 0.0059, 0.7509, 0.0003], ["In", 0.2273, 0.5283, 0.9992], ["In", 0.4904, 0.2379, 0.9925], ["In", 0.7373, 0.0237, 0.0179], ["In", 0.4999, 0.7614, 0.0062], ["In", 0.751, 0.4807, 0.0016], ["Zr", 0.1129, 0.6407, 0.7156], ["Zr", 0.7633, 0.7399, 0.5942], ["O", 0.9219, 0.3729, 0.5714], ["O", 0.0522, 0.2606, 0.7093], ["O", 0.5756, 0.2419, 0.6649], ["O", 0.6226, 0.0362, 0.888], ["Zr", 0.9467, 0.3717, 0.8319], ["O", 0.7874, 0.9086, 0.7043], ["O", 0.1202, 0.8196, 0.579], ["O", 0.443, 0.9004, 0.4759], ["O", 0.8152, 0.1695, 0.6926], ["Zr", 0.0587, 0.111, 0.7827], ["Zr", 0.2895, 0.8552, 0.5813], ["O", 0.4365, 0.9054, 0.9785], ["O", 0.6832, 0.8594, 0.8191], ["O", 0.2232, 0.0241, 0.9293], ["O", 0.2984, 0.253, 0.505], ["O", 0.1528, 0.0992, 0.4759], ["Zr", 0.3622, 0.3489, 0.5505], ["O", 0.4403, 0.9646, 0.899], ["O", 0.5586, 0.568, 0.7642], ["O", 0.7827, 0.6889, 0.9052], ["O", 0.3284, 0.5909, 0.7861], ["O", 0.8375, 0.9555, 0.8754], ["Zr", 0.9613, 0.3705, 0.7382], ["O", 0.6861, 0.7014, 0.6464], ["O", 0.6976, 0.4928, 0.9427], ["O", 0.6194, 0.8188, 0.7423], ["Zr", 0.4327, 0.4146, 0.776], ["O", 0.7236, 0.9591, 0.9602], ["O", 0.8847, 0.9735, 0.4943], ["Zr", 0.8586, 0.9043, 0.8178], ["O", 0.9471, 0.0638, 0.7358], ["Zr", 0.5569, 0.9959, 0.9481], ["O", 0.6836, 0.2583, 0.8978], ["O", 0.7698, 0.5906, 0.5654], ["Zr", 0.1688, 0.5315, 0.8067], ["O", 0.2432, 0.0185, 0.5697], ["O", 0.9156, 0.46, 0.8859], ["O", 0.9732, 0.2581, 0.7843], ["Zr", 0.9961, 0.1244, 0.6777], ["O", 0.4001, 0.4654, 0.5072], ["O", 0.9511, 0.6678, 0.7091], ["Zr", 0.8423, 0.4606, 0.5348], ["O", 0.0689, 0.4944, 0.7462], ["O", 0.6003, 0.1021, 0.9941], ["Zr", 0.7967, 0.8554, 0.9227], ["O", 0.1481, 0.9953, 0.7445], ["O", 0.8861, 0.7994, 0.6388], ["Zr", 0.3512, 0.6069, 0.5421], ["O", 0.4459, 0.2666, 0.7353], ["Sc", 0.1069, 0.8616, 0.7765], ["O", 0.2843, 0.4702, 0.5793], ["O", 0.2449, 0.5983, 0.8576], ["O", 0.4258, 0.5085, 0.6459], ["O", 0.2559, 0.3064, 0.8901], ["O", 0.4666, 0.4722, 0.8327], ["Zr", 0.9197, 0.2089, 0.5739], ["O", 0.4915, 0.5474, 0.5765], ["O", 0.862, 0.7317, 0.8266], ["Zr", 0.6383, 0.7157, 0.7869], ["Sc", 0.2237, 0.2553, 0.7008], ["O", 0.6972, 0.4714, 0.868], ["O", 0.0099, 0.9601, 0.6582], ["O", 0.4969, 0.2918, 0.5719], ["O", 0.6703, 0.5967, 0.4812], ["O", 0.243, 0.8042, 0.9096], ["O", 0.3304, 0.063, 0.6909], ["O", 0.945, 0.2009, 0.6315], ["O", 0.4834, 0.0112, 0.8227], ["Zr", 0.3721, 0.4196, 0.9144], ["O", 0.4514, 0.027, 0.7487], ["O", 0.4034, 0.4802, 0.7222], ["O", 0.4778, 0.3081, 0.8869], ["O", 0.0196, 0.9658, 0.8128], ["O", 0.2148, 0.4045, 0.6726], ["O", 0.6003, 0.7217, 0.5724], ["O", 0.1876, 0.6233, 0.5303], ["Zr", 0.2936, 0.9307, 0.8769], ["Zr", 0.0618, 0.6538, 0.5629], ["Zr", 0.7764, 0.0532, 0.7344], ["O", 0.6178, 0.8249, 0.9138], ["O", 0.6329, 0.1381, 0.7375], ["O", 0.8669, 0.3831, 0.4802], ["O", 0.6614, 0.0984, 0.4832], ["O", 0.1085, 0.1656, 0.8458], ["Zr", 0.169, 0.1696, 0.9037], ["Zr", 0.5943, 0.3591, 0.8484], ["O", 0.1991, 0.1939, 0.7707], ["O", 0.7628, 0.6237, 0.7621], ["Zr", 0.5672, 0.9721, 0.6059], ["O", 0.8469, 0.4241, 0.7839], ["O", 0.0563, 0.1949, 0.5452], ["O", 0.5868, 0.6648, 0.9686], ["O", 0.9048, 0.0249, 0.574], ["O", 0.9725, 0.5626, 0.5185], ["O", 0.6248, 0.4194, 0.6977], ["O", 0.7426, 0.2897, 0.611], ["Zr", 0.7002, 0.4683, 0.7501], ["O", 0.4681, 0.1391, 0.9375], ["O", 0.7945, 0.1941, 0.5309], ["O", 0.6792, 0.4033, 0.5344], ["O", 0.4086, 0.3705, 0.9668], ["Zr", 0.6272, 0.8237, 0.6836], ["O", 0.8266, 0.4009, 0.7062], ["Zr", 0.5617, 0.8774, 0.8611], ["Zr", 0.5068, 0.6612, 0.6234], ["Sc", 0.5126, 0.82, 0.5231], ["O", 0.1072, 0.8106, 0.7086], ["O", 0.4583, 0.5698, 0.9001], ["Sc", 0.6159, 0.5746, 0.5401], ["O", 0.1123, 0.3876, 0.8329], ["O", 0.263, 0.6334, 0.6909], ["O", 0.5086, 0.6877, 0.6887], ["O", 0.9195, 0.7636, 0.5658], ["O", 0.1592, 0.1387, 0.6618], ["O", 0.4836, 0.6613, 0.5074], ["Zr", 0.7596, 0.003, 0.5295], ["Zr", 0.4046, 0.6523, 0.731], ["O", 0.2708, 0.2272, 0.5822], ["O", 0.3284, 0.83, 0.7317], ["O", 0.3605, 0.249, 0.6626], ["O", 0.9908, 0.5567, 0.8204], ["Zr", 0.7298, 0.2954, 0.67], ["O", 0.9344, 0.8273, 0.7629], ["O", 0.5789, 0.6891, 0.8486], ["Zr", 0.2424, 0.2634, 0.8235], ["O", 0.0315, 0.6869, 0.8932], ["O", 0.4046, 0.8138, 0.85], ["Zr", 0.473, 0.1371, 0.8765], ["O", 0.247, 0.9077, 0.8135], ["O", 0.6075, 0.3641, 0.7849], ["O", 0.7932, 0.0462, 0.7964], ["Zr", 0.1989, 0.1418, 0.5337], ["Zr", 0.4637, 0.3754, 0.6791], ["O", 0.9166, 0.8298, 0.9581], ["Zr", 0.9043, 0.6218, 0.8706], ["Sc", 0.9225, 0.6587, 0.7752], ["Zr", 0.2929, 0.1084, 0.6254], ["O", 0.4519, 0.9146, 0.5678], ["O", 0.863, 0.2586, 0.8625], ["O", 0.1096, 0.5955, 0.6163], ["O", 0.4134, 0.2543, 0.8136], ["O", 0.4546, 0.0808, 0.6271], ["O", 0.853, 0.3575, 0.9694], ["O", 0.2636, 0.9244, 0.6375], ["O", 0.7212, 0.901, 0.5857], ["O", 0.604, 0.9924, 0.6712], ["Zr", 0.2356, 0.9296, 0.6971], ["O", 0.2488, 0.5167, 0.9371], ["O", 0.1177, 0.6853, 0.7746], ["Zr", 0.9361, 0.8349, 0.6957], ["O", 0.6721, 0.8637, 0.5055], ["O", 0.0665, 0.2151, 0.9443], ["O", 0.6368, 0.0883, 0.5682], ["Zr", 0.6192, 0.6251, 0.9139], ["O", 0.516, 0.8307, 0.6361], ["Zr", 0.7885, 0.3746, 0.9121], ["Zr", 0.491, 0.1106, 0.6892], ["Zr", 0.1791, 0.6593, 0.9139], ["Zr", 0.253, 0.5237, 0.637], ["Zr", 0.3935, 0.9002, 0.7848], ["Zr", 0.5168, 0.1533, 0.7804], ["Zr", 0.415, 0.6351, 0.8391], ["Sc", 0.7468, 0.1317, 0.8618], ["O", 0.4629, 0.7455, 0.784], ["O", 0.3475, 0.6964, 0.6002], ["O", 0.3211, 0.7839, 0.5258], ["O", 0.2683, 0.3992, 0.788], ["O", 0.6115, 0.1874, 0.832], ["O", 0.3089, 0.1079, 0.8632], ["Zr", 0.9754, 0.8945, 0.5988], ["O", 0.1265, 0.6556, 0.9734], ["Zr", 0.6511, 0.2563, 0.5639]]}, "structure_after_r2scan": {"lattice_angstrom": [[12.219, 0.0, 0.0], [0.0, 12.219, 0.0], [0.0, 0.0, 33.401]], "sites_fractional": [["In", 0.996, 0.01, 0.4589], ["In", 0.2311, 0.2227, 0.4478], ["In", 0.987, 0.4937, 0.4565], ["In", 0.3045, 0.803, 0.464], ["In", 0.5342, 0.0246, 0.4543], ["In", 0.7361, 0.269, 0.4607], ["In", 0.5046, 0.5275, 0.4581], ["In", 0.7312, 0.7409, 0.4622], ["As", 0.1267, 0.3813, 0.4124], ["As", 0.3838, 0.1222, 0.4088], ["As", 0.133, 0.8776, 0.4184], ["As", 0.3729, 0.6437, 0.4132], ["As", 0.6151, 0.3855, 0.4117], ["As", 0.8696, 0.1377, 0.415], ["As", 0.6384, 0.8792, 0.4097], ["As", 0.877, 0.6383, 0.4145], ["In", 0.9982, 0.2515, 0.367], ["In", 0.2492, 0.9969, 0.3665], ["In", 0.0081, 0.7553, 0.3681], ["In", 0.2559, 0.5076, 0.3669], ["In", 0.5032, 0.255, 0.3651], ["In", 0.7604, 0.0075, 0.3659], ["In", 0.5053, 0.7568, 0.3659], ["In", 0.7527, 0.5048, 0.3682], ["As", 0.125, 0.125, 0.3201], ["As", 0.375, 0.375, 0.3201], ["As", 0.125, 0.625, 0.3201], ["As", 0.375, 0.875, 0.3201], ["As", 0.625, 0.125, 0.3201], ["As", 0.875, 0.375, 0.3201], ["As", 0.625, 0.625, 0.3201], ["As", 0.875, 0.875, 0.3201], ["In", 0.0, 0.0, 0.2744], ["In", 0.25, 0.25, 0.2744], ["In", 0.0, 0.5, 0.2744], ["In", 0.25, 0.75, 0.2744], ["In", 0.5, 0.0, 0.2744], ["In", 0.75, 0.25, 0.2744], ["In", 0.5, 0.5, 0.2744], ["In", 0.75, 0.75, 0.2744], ["As", 0.125, 0.375, 0.2286], ["As", 0.375, 0.125, 0.2286], ["As", 0.125, 0.875, 0.2286], ["As", 0.375, 0.625, 0.2286], ["As", 0.625, 0.375, 0.2286], ["As", 0.875, 0.125, 0.2286], ["As", 0.625, 0.875, 0.2286], ["As", 0.875, 0.625, 0.2286], ["In", 0.0, 0.25, 0.1829], ["In", 0.25, 0.0, 0.1829], ["In", 0.0, 0.75, 0.1829], ["In", 0.25, 0.5, 0.1829], ["In", 0.5, 0.25, 0.1829], ["In", 0.75, 0.0, 0.1829], ["In", 0.5, 0.75, 0.1829], ["In", 0.75, 0.5, 0.1829], ["As", 0.125, 0.125, 0.1372], ["As", 0.375, 0.375, 0.1372], ["As", 0.125, 0.625, 0.1372], ["As", 0.375, 0.875, 0.1372], ["As", 0.625, 0.125, 0.1372], ["As", 0.875, 0.375, 0.1372], ["As", 0.625, 0.625, 0.1372], ["As", 0.875, 0.875, 0.1372], ["In", 0.0075, 0.9965, 0.0901], ["In", 0.2479, 0.2489, 0.0891], ["In", 0.9984, 0.4995, 0.0903], ["In", 0.2478, 0.7524, 0.0907], ["In", 0.4923, 0.0048, 0.0906], ["In", 0.7471, 0.2533, 0.091], ["In", 0.5023, 0.495, 0.0898], ["In", 0.7577, 0.7405, 0.0927], ["As", 0.1182, 0.3735, 0.0417], ["As", 0.3588, 0.1159, 0.0414], ["As", 0.1317, 0.8758, 0.0398], ["As", 0.3675, 0.6198, 0.0458], ["As", 0.6101, 0.3567, 0.0427], ["As", 0.8862, 0.1329, 0.0465], ["As", 0.6248, 0.8664, 0.0538], ["As", 0.8698, 0.6154, 0.0416], ["In", 0.9835, 0.2638, 0.9936], ["In", 0.2767, 0.9694, 0.9871], ["In", 0.0051, 0.7409, 0.9996], ["In", 0.2262, 0.5176, 0.9992], ["In", 0.4883, 0.2223, 0.9909], ["In", 0.7367, 0.0142, 0.0155], ["In", 0.4992, 0.7483, 0.0068], ["In", 0.7462, 0.4728, 0.0004], ["Zr", 0.1159, 0.6084, 0.7191], ["Zr", 0.7671, 0.7032, 0.5974], ["O", 0.922, 0.3448, 0.5662], ["O", 0.0487, 0.2116, 0.714], ["O", 0.5796, 0.2085, 0.6649], ["O", 0.6119, 0.0143, 0.8889], ["Zr", 0.9398, 0.3536, 0.831], ["O", 0.7828, 0.8552, 0.7018], ["O", 0.1229, 0.7865, 0.5811], ["O", 0.4436, 0.8963, 0.4799], ["O", 0.794, 0.1072, 0.6807], ["Zr", 0.0432, 0.0854, 0.7779], ["Zr", 0.2913, 0.8343, 0.582], ["O", 0.4313, 0.8899, 0.9792], ["O", 0.6718, 0.8321, 0.8201], ["O", 0.2165, 0.0031, 0.9289], ["O", 0.2863, 0.244, 0.506], ["O", 0.1376, 0.0985, 0.4782], ["Zr", 0.3695, 0.33, 0.5489], ["O", 0.4319, 0.9416, 0.8994], ["O", 0.552, 0.5385, 0.7619], ["O", 0.7778, 0.6693, 0.9061], ["O", 0.3237, 0.5577, 0.7854], ["O", 0.8278, 0.9344, 0.8733], ["Zr", 0.9614, 0.3393, 0.7371], ["O", 0.6833, 0.6612, 0.6474], ["O", 0.6908, 0.4743, 0.9415], ["O", 0.6086, 0.7943, 0.7443], ["Zr", 0.4261, 0.3829, 0.7752], ["O", 0.7196, 0.9439, 0.9588], ["O", 0.8915, 0.9319, 0.4971], ["Zr", 0.8467, 0.8759, 0.8153], ["O", 0.9271, 0.0378, 0.732], ["Zr", 0.5505, 0.9777, 0.9479], ["O", 0.6871, 0.2243, 0.9066], ["O", 0.7645, 0.5552, 0.5647], ["Zr", 0.1655, 0.5011, 0.8074], ["O", 0.2471, 0.9965, 0.5691], ["O", 0.9121, 0.4393, 0.8865], ["O", 0.9607, 0.2345, 0.7848], ["Zr", 0.9819, 0.0946, 0.676], ["O", 0.4038, 0.4514, 0.5057], ["O", 0.9533, 0.6278, 0.7116], ["Zr", 0.8413, 0.4358, 0.5311], ["O", 0.0754, 0.4596, 0.7479], ["O", 0.5983, 0.0895, 0.9918], ["Zr", 0.792, 0.8367, 0.9221], ["O", 0.1314, 0.9675, 0.7424], ["O", 0.8992, 0.7493, 0.6409], ["Zr", 0.3471, 0.588, 0.5421], ["O", 0.4462, 0.2357, 0.7349], ["Sc", 0.1008, 0.8341, 0.7774], ["O", 0.2882, 0.4484, 0.5783], ["O", 0.2423, 0.5703, 0.8581], ["O", 0.4217, 0.4745, 0.6446], ["O", 0.2516, 0.2815, 0.8911], ["O", 0.4659, 0.4472, 0.831], ["Zr", 0.9078, 0.1875, 0.5789], ["O", 0.4961, 0.5194, 0.5755], ["O", 0.8398, 0.6955, 0.8242], ["Zr", 0.6338, 0.687, 0.7878], ["Sc", 0.2184, 0.2153, 0.6993], ["O", 0.696, 0.4412, 0.8671], ["O", 0.007, 0.9263, 0.6615], ["O", 0.5039, 0.2576, 0.5646], ["O", 0.6665, 0.5858, 0.4796], ["O", 0.2364, 0.7824, 0.9084], ["O", 0.3126, 0.0483, 0.6935], ["O", 0.9236, 0.2074, 0.6387], ["O", 0.4795, 0.9863, 0.8231], ["Zr", 0.3661, 0.3971, 0.9139], ["O", 0.4453, 0.0008, 0.7491], ["O", 0.4, 0.4464, 0.7211], ["O", 0.4781, 0.2875, 0.8871], ["O", 0.0078, 0.9434, 0.8101], ["O", 0.201, 0.3667, 0.6716], ["O", 0.6049, 0.6981, 0.573], ["O", 0.1871, 0.5967, 0.5277], ["Zr", 0.2873, 0.9084, 0.8758], ["Zr", 0.0635, 0.6269, 0.562], ["Zr", 0.7544, 0.0077, 0.7268], ["O", 0.6114, 0.8033, 0.9149], ["O", 0.6271, 0.1101, 0.7377], ["O", 0.871, 0.3777, 0.4737], ["O", 0.6181, 0.1486, 0.4856], ["O", 0.0997, 0.1399, 0.8477], ["Zr", 0.1588, 0.1478, 0.9044], ["Zr", 0.5897, 0.3369, 0.8461], ["O", 0.1908, 0.1618, 0.7718], ["O", 0.7507, 0.598, 0.7571], ["Zr", 0.57, 0.9424, 0.6102], ["O", 0.852, 0.4154, 0.7793], ["O", 0.056, 0.1594, 0.5581], ["O", 0.5814, 0.6446, 0.9699], ["O", 0.9123, 0.9924, 0.5835], ["O", 0.9697, 0.5433, 0.5176], ["O", 0.6277, 0.3962, 0.6923], ["O", 0.7341, 0.2376, 0.6008], ["Zr", 0.6947, 0.4389, 0.7455], ["O", 0.4557, 0.1177, 0.9376], ["O", 0.8074, 0.1296, 0.534], ["O", 0.6961, 0.3474, 0.5204], ["O", 0.4033, 0.3534, 0.9667], ["Zr", 0.6247, 0.7859, 0.6854], ["O", 0.8256, 0.3461, 0.7048], ["Zr", 0.5537, 0.8528, 0.8618], ["Zr", 0.5065, 0.6293, 0.6233], ["Sc", 0.5179, 0.8076, 0.5247], ["O", 0.1078, 0.777, 0.71], ["O", 0.4529, 0.546, 0.8997], ["Sc", 0.6125, 0.5626, 0.5384], ["O", 0.1044, 0.3579, 0.8328], ["O", 0.2606, 0.5963, 0.6907], ["O", 0.5029, 0.6554, 0.6881], ["O", 0.9174, 0.7374, 0.5666], ["O", 0.1462, 0.1148, 0.656], ["O", 0.4801, 0.6511, 0.5089], ["Zr", 0.7852, 0.9601, 0.5411], ["Zr", 0.4033, 0.6184, 0.7314], ["O", 0.281, 0.2055, 0.582], ["O", 0.3246, 0.8058, 0.7316], ["O", 0.3621, 0.2211, 0.6615], ["O", 0.9877, 0.5323, 0.8216], ["Zr", 0.739, 0.2518, 0.6608], ["O", 0.9314, 0.7917, 0.7638], ["O", 0.5732, 0.6623, 0.8496], ["Zr", 0.2353, 0.2292, 0.8238], ["O", 0.0245, 0.6681, 0.8921], ["O", 0.3988, 0.7893, 0.8495], ["Zr", 0.4645, 0.1161, 0.8764], ["O", 0.2433, 0.8835, 0.8122], ["O", 0.6069, 0.3385, 0.783], ["O", 0.7799, 0.9993, 0.7878], ["Zr", 0.1943, 0.1254, 0.5366], ["Zr", 0.4695, 0.3456, 0.6784], ["O", 0.9145, 0.8161, 0.9566], ["Zr", 0.8964, 0.5994, 0.8709], ["Sc", 0.9102, 0.6183, 0.7749], ["Zr", 0.2913, 0.0859, 0.6253], ["O", 0.4538, 0.8864, 0.5715], ["O", 0.8484, 0.2443, 0.8612], ["O", 0.111, 0.5609, 0.6134], ["O", 0.4126, 0.2238, 0.8142], ["O", 0.4518, 0.0437, 0.6312], ["O", 0.8522, 0.352, 0.9702], ["O", 0.2592, 0.9014, 0.6384], ["O", 0.7303, 0.8665, 0.5953], ["O", 0.6041, 0.9602, 0.6775], ["Zr", 0.2282, 0.9038, 0.6973], ["O", 0.245, 0.498, 0.9376], ["O", 0.1191, 0.656, 0.7769], ["Zr", 0.9365, 0.7947, 0.6977], ["O", 0.6794, 0.8423, 0.5103], ["O", 0.0555, 0.1968, 0.9446], ["O", 0.6317, 0.0328, 0.5623], ["Zr", 0.6115, 0.6073, 0.9147], ["O", 0.5205, 0.8002, 0.6371], ["Zr", 0.7839, 0.3523, 0.9127], ["Zr", 0.4838, 0.087, 0.6916], ["Zr", 0.1721, 0.6384, 0.913], ["Zr", 0.2476, 0.4861, 0.6377], ["Zr", 0.3912, 0.8711, 0.7842], ["Zr", 0.518, 0.1222, 0.7819], ["Zr", 0.4095, 0.6078, 0.8389], ["Sc", 0.7411, 0.1106, 0.8682], ["O", 0.4572, 0.7125, 0.7848], ["O", 0.3531, 0.6741, 0.5986], ["O", 0.3123, 0.7686, 0.5259], ["O", 0.2659, 0.3668, 0.7902], ["O", 0.6127, 0.1655, 0.8342], ["O", 0.3019, 0.0852, 0.8625], ["Zr", 0.9833, 0.8568, 0.6038], ["O", 0.1237, 0.642, 0.973], ["Zr", 0.6452, 0.1983, 0.5476]]}, "definitions": "The barrier for holes is the channel's valence edge less the insulator's, and that for electrons is the insulator's conduction edge less the channel's. By our own rule, the glass's valence edge passes over one filled level for every 20 anions, which in oxides usually puts it 0.2 to 0.7 eV under the highest, and with nitrogen can put it further. Its conduction edge passes over up to as many empty levels that are spread over fewer than ten atoms.", "run_times": ["r²SCAN and HSE06 on the channel's crystal in our DFT code (8 atoms): 52 s on 16 vCPUs (AMD EPYC).", "melt, quench and vibrations of the glass with PET-MAD, 6 runs (103 atoms): 1,187 to 2,094 s each on 4 vCPUs (AMD EPYC, Intel Xeon).", "r²SCAN relaxation of the glass in our DFT code, 6 runs (103 atoms): 127 to 1,680 s each on 16 vCPUs (AMD EPYC, Intel Xeon).", "levels of the glass in our DFT code, once with HSE06 and twice with dielectric-dependent PBE0, 6 runs (103 atoms): 206 to 635 s each on 16 vCPUs (AMD EPYC, Intel Xeon).", "melt and quench of the insulator on the channel with PET-MAD, 10 runs (262 atoms): 1,004 to 2,308 s each on 16 vCPUs (AMD EPYC).", "r²SCAN relaxation of the stack in our DFT code, 10 runs (262 atoms): 303 to 997 s each on 16 vCPUs (AMD EPYC, Intel Xeon)."]}